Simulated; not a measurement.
{"formula": "HgCd5O6", "space_group": "C2/m", "property": "plasma frequency and Fermi velocity", "method": {"name": "r²SCAN", "program": "The DFT code and BoltzTraP2 26.3.1", "known_error": "In our tests on 28 metals, its plasma frequencies missed the measured ones by 13% in the median and were mostly too high, most of all in the magnets Fe and FeSn, at 1.7 and 2.6 times the measured."}, "notes": ["BoltzTraP2 interpolated the bands from 8466 irreducible k-points. The sums over the Fermi surface are at 300 K, without spin–orbit coupling. The plasma frequency is Drude's, unscreened. All electrons are taken to have one mean free path λ, which isn't calculated. Correlations that make electrons heavier are left out."], "caution": "Some of these results are doubtful; see the notes after them.", "values": {"plasma_frequency_eV": 0.82, "rms_fermi_velocity_1e5_m_per_s": 2.73, "resistivity_times_mean_free_path_1e-16_ohm_m2": 313, "lowest_plasma_frequency_eV": 0.76, "highest_plasma_frequency_eV": 0.88, "resistivity_times_mean_free_path_along_best_axis_1e-16_ohm_m2": 235, "resistivity_times_mean_free_path_along_worst_axis_1e-16_ohm_m2": 467}, "structure": {"cell": {"a": 5.806, "b": 10.03, "c": 5.803, "beta": 109.75}, "sites": [["Hg", "2a", 0, 0, 0], ["Cd", "2d", 0, 0.5, 0.5], ["Cd", "4g", 0, 0.3334, 0], ["Cd", "4h", 0, 0.1653, 0.5], ["O", "4i", 0.2578, 0, 0.742], ["O", "8j", 0.2458, 0.3292, 0.7473]], "relaxed_in": "r²SCAN", "starting_structure": "a calculated one from the Alexandria database"}, "ground_state": {"method": "r²SCAN", "program": "dft", "energy_above_hull_meV_per_atom": 39, "magnetic_order": "none"}, "notes_on_the_results": {"notes": ["The plasma frequency is 0.88 eV at 34° from the normal to the bc plane, 0.83 along b and 0.76 at 34° from c, with a root mean square of 0.82.", "The resistivity times λ is 235 × 10⁻¹⁶ Ω m² at 34° from the normal to the ab plane, 313 along b and 467 at 34° from a, with a harmonic mean of 313.", "These figures aren't quite converged: between the two densest k-meshes that were used, the lowest, the middle and the highest plasma frequency differ by 0.03, 0.02 and 0.03 eV, and their root mean square by 3%.", "In this method it has few carriers, whose number rests on a slight overlap of the bands, so these figures are only rough.", "The remaining notes are on the crystal's structure and ground state.", "The ground state's bands, in r²SCAN, touch or overlap only slightly, and that functional can close a real gap."]}, "run_times": {"this_property": ["r²SCAN single point with band energies, 14 runs (12 atoms, 288 k-points): from 8 s (bands at 150 k-points) to 2.5 min (bands at 1,694 k-points) on 16 vCPUs, summing to 9.2 min.", "BoltzTraP2, band interpolation and Boltzmann transport, 4 runs (12 atoms, 4 bands): from 3 s (150 irreducible k-points) to 36 s (3,048 irreducible k-points) on 4 vCPUs (AMD EPYC), summing to 47 s.", "BoltzTraP2, band interpolation and Boltzmann transport (12 atoms, 4 bands, 8,466 irreducible k-points): 4.7 min on 32 vCPUs (AMD EPYC).", "Together these used 5.0 vCPU-hours."]}}